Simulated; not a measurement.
{"formula": "CuAu6Al", "space_group": "I4/mmm", "property": "electric field gradients and quadrupole couplings", "method": {"name": "r²SCAN", "program": "dft", "known_error": "These runs use's own PAW data, which differ from the ground state's."}, "notes": ["The gradients are for atoms at rest. Vzz is the tensor's principal value of largest size. A coupling is the size of eQVzz/h, for the isotope's tabulated quadrupole moment Q (Stone, IAEA, INDC(NDS)-0833, 2021). A site's number counts its element's sites in the structure's order.", "Spin–orbit coupling is left out, which can move the gradients at and beside Au. In our tests it moved some heavy elements' by next to nothing, and Bi's in Bi₂Se₃ by over half."], "caution": "Some of these results are doubtful; see the notes after them.", "values": {"sites": {"Cu": {"Vzz_1e21_V_per_m2": -1.48, "asymmetry": 0.0, "isotope": "63Cu", "quadrupole_coupling_size_MHz": 7.9, "highest_NQR_line_MHz": 3.95}, "Au1": {"Vzz_1e21_V_per_m2": 2.64, "asymmetry": 0.0, "Vzz_axis": "along c", "isotope": "197Au", "quadrupole_coupling_size_MHz": 35.0, "highest_NQR_line_MHz": 17.5}, "Au2": {"Vzz_1e21_V_per_m2": -6.52, "asymmetry": 0.05, "Vzz_axis": "at right angles to c", "isotope": "197Au", "quadrupole_coupling_size_MHz": 86.2, "highest_NQR_line_MHz": 43.1}, "Al": {"Vzz_1e21_V_per_m2": -0.25, "asymmetry": 0.0, "isotope": "27Al", "quadrupole_coupling_size_MHz": 0.884, "highest_NQR_line_MHz": 0.265}}}, "structure": {"cell": {"a": 4.104, "c": 15.532}, "sites": [["Cu", "2a", 0, 0, 0], ["Au", "4e", 0, 0, 0.248], ["Au", "8g", 0, 0.5, 0.1118], ["Al", "2b", 0, 0, 0.5]], "relaxed_in": "r²SCAN", "starting_structure": "a guess, made by putting other elements into another crystal's structure, and relaxing or resizing it with learned potentials"}, "ground_state": {"method": "r²SCAN", "program": "dft", "energy_above_hull_meV_per_atom": 0, "magnetic_order": "none"}, "notes_on_the_results": {"notes": ["By Löwdin's projections in the DFT code, Au1's d orbitals hold 9.78 electrons, and dxy + dx²−y² − (dxz + dyz)/2 − dz² is 0.00, with z along the axis of Vzz; Au2's d orbitals hold 9.71 electrons, and dxy + dx²−y² − (dxz + dyz)/2 − dz² is −0.03, with z along the axis of Vzz. These counts move charge from anions to cations, so they compare only between sites with like neighbours, and to about 0.03 electron. A positive imbalance makes Vzz more positive, but uneven p orbitals, which aren't counted, often outweigh it.", "The gradient at Au1 and Au2 is less sure than the known error says. Those of linear gold(I) were 11 to 38% too small, and those of square-planar gold(III) up to 1.9 mm/s off, most of all where the measured one is near zero.", "At Cu and Al, a coarser mesh of k-points may change the gradient by up to a quarter, or by 0.04 × 10²¹ V/m² where it is small."]}, "run_times": {"this_property": ["r²SCAN single point with electric field gradients (8 atoms, 3,087 k-points): 1.9 min on 4 vCPUs (Intel Xeon).", "r²SCAN single point with electric field gradients on a coarser k-mesh as a check (8 atoms, 1,600 k-points): 42 s on 4 vCPUs (Intel Xeon).", "r²SCAN single point (8 atoms, 800 k-points): 28 s on 4 vCPUs (AMD EPYC).", "Together these used 12 vCPU-minutes."]}}